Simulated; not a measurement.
{"formula": "AgInS2", "space_group": "R-3m", "property": "electric field gradients and quadrupole couplings", "method": {"name": "r²SCAN", "program": "dft", "known_error": "In our tests on 74 crystals, 83 quadrupole couplings of various elements lay typically 10% from the measured ones, and within 25% four times in five, though small ones can be far off."}, "notes": ["The gradients are for atoms at rest. Vzz is the tensor's principal value of largest size. A coupling is the size of eQVzz/h, for the isotope's tabulated quadrupole moment Q (Stone, IAEA, INDC(NDS)-0833, 2021).", "Spin–orbit coupling is left out, which can move the gradients at and beside In. In our tests it moved some heavy elements' by next to nothing, and Bi's in Bi₂Se₃ by over half.", "The remaining notes are on the crystal's structure and ground state.", "A crystal with this formula and space group has been made, but this one began from another, predicted structure, and needn't have the same arrangement of atoms.", "r²SCAN puts Cu's and Ag's filled d levels too high, so such a compound's gap is typically 0.6 to 1.1 eV too narrow, and can close."], "structure": {"cell": {"a": 3.852, "c": 22.443}, "sites": [["Ag", "3a", 0, 0, 0], ["In", "3b", 0, 0, 0.5], ["S", "6c", 0, 0, 0.1046]], "relaxed_in": "r²SCAN", "starting_structure": "a calculated one from the Alexandria database"}, "values": {"sites": {"Ag": {"Vzz_1e21_V_per_m2": -21.6, "asymmetry": 0.0}, "In": {"Vzz_1e21_V_per_m2": 1.54, "asymmetry": 0.0, "Vzz_axis": "along c", "isotope": "115In", "quadrupole_coupling_size_MHz": 28.8, "highest_NQR_line_MHz": 4.8}, "S": {"Vzz_1e21_V_per_m2": 2.7, "asymmetry": 0.0, "isotope": "33S", "quadrupole_coupling_size_MHz": 4.53, "highest_NQR_line_MHz": 2.26}}}, "ground_state": {"method": "r²SCAN", "program": "dft", "energy_above_hull_meV_per_atom": 43, "magnetic_order": "none"}, "notes_on_the_results": {"notes": ["By Löwdin's projections, In's p orbital along the axis of Vzz holds 0.53 electrons, and the two across it 0.51 each on average. These counts move charge from anions to cations, so they compare only between sites with like neighbours, and to about 0.03 electron. In our tests an imbalance of under 0.2 electron followed the gradient poorly.", "The remaining notes are on the crystal's structure and ground state.", "The crystal lies 43 meV per atom above another structure of this formula, a measured one (COD 1509402) in space group I-42d."]}, "run_times": {"this_property": ["r²SCAN single point with electric field gradients (4 atoms, 400 k-points): 5 s on 4 vCPUs (AMD EPYC).", "r²SCAN single point (4 atoms, 400 k-points): 6 s on 4 vCPUs (AMD EPYC).", "Together these used 44 vCPU-seconds."]}}